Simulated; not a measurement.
{"formula": "MgV4O4(PO4)4", "space_group": "P-1", "property": "refractive index and optical absorption", "method": {"name": "r²SCAN+U by independent particles, moved to HSE06's gap, without excitons, local fields, phonons or spin–orbit coupling", "program": "dft", "known_error": "We have no test on magnets, and in our tests on 54 other crystals with direct gaps over 1.2 eV, it missed the refractive index measured below the gap by 3% on average."}, "notes": ["HSE06 can hold up moments and open a false gap in a compound that is really a metal, as many with one d electron or a mixed valence are.", "The onsets share the error of HSE06's gap. In our tests on seven magnetic oxides of Ti or V, HSE06's gap was 0.9 to 2.2 eV wider than the measured one.", "Coordinates of k are in the reciprocal axes of the conventional cell.", "The remaining notes are on the crystal's structure and ground state.", "r²SCAN+U can choose the wrong magnetic order, or give one to a crystal that really has none.", "A U can give moments to a compound with one d electron that really has none, as it does the metal SrVO₃, and VO₂, whose ions really pair."], "caution": "Some of these results are doubtful; see the notes after them.", "values": {"refractive_index_at_long_wavelengths": 2.27, "electronic_permittivity": 5.21, "refractive_index_at_589_nm": 1.86, "refractive_index_at_589_nm_by_polarisation": {"at 41° from c": 1.08, "at 55° from c": 2.13, "at 38° from a": 2.38}, "birefringence_at_long_wavelengths": 0.502, "birefringence_at_589_nm": 1.3, "abbe_number": null, "onset_of_direct_absorption_at_1_per_μm_eV": 1.68, "onset_above_band_gap_eV": 0.02, "onset_of_direct_absorption_at_10_per_μm_eV": 1.81, "direct_absorption_at_589_nm_per_μm": 11, "efficiency_of_an_ideal_solar_cell_0.5_μm_thick_by_direct_absorption_percent": 26.7}, "structure": {"cell": {"a": 5.15, "b": 7.225, "c": 10.042, "alpha": 99.47, "beta": 104.2, "gamma": 109.72}, "sites": [["Mg", "1a", 0, 0, 0], ["V", "1b", 0, 0, 0.5], ["V", "1c", 0, 0.5, 0], ["V", "2i", 0.2123, 0.2712, 0.2709], ["P", "2i", 0.1399, 0.4408, 0.7076], ["P", "2i", 0.4606, 0.0566, 0.7951], ["O", "2i", 0.0187, 0.785, 0.375], ["O", "2i", 0.0449, 0.4444, 0.3446], ["O", "2i", 0.1023, 0.3192, 0.0818], ["O", "2i", 0.1949, 0.4587, 0.8674], ["O", "2i", 0.1937, 0.9793, 0.8447], ["O", "2i", 0.2109, 0.1686, 0.4153], ["O", "2i", 0.351, 0.0682, 0.1727], ["O", "2i", 0.3503, 0.027, 0.6332], ["O", "2i", 0.3547, 0.718, 0.1279], ["O", "2i", 0.4287, 0.5198, 0.6766]], "relaxed_in": "r²SCAN+U (U = 1 eV on V)", "starting_structure": "a calculated one from the Alexandria database"}, "ground_state": {"method": "r²SCAN+U", "program": "dft", "energy_above_hull_meV_per_atom": 62, "magnetic_order": "ferromagnetic", "kind_of_order_is_decided_in_this_method": false}, "notes_on_the_results": {"notes": ["Every transition is moved up by 1.27 eV, which makes the least direct gap 1.68 eV, as in HSE06. The band gap in HSE06 is 1.66 eV, and without phonons nothing is absorbed between the two.", "The transition across r²SCAN+U's least direct gap, at the zone-boundary point k = (−0.5, 0.5, 0.5), is weak: its Kane energy 2|p|²/m is 0.12 eV, as a mean over polarisations. The first transition at that point whose mean Kane energy is 1 eV or more lies 2.45 eV higher.", "Some polarisation reaches 1 per μm at 1.68 eV, and at 1.87 eV all of them do, a spread of 0.19 eV. The first polarisation lies at 34° from b and the last at 43° from b, 73° apart.", "Up to 9 eV, the mean ε₂, smoothed, has peaks of 3.8 at 1.9 eV and 7.6 at 4.1 eV.", "Light of 589 nm lies above the direct gap, so the index there is the real part of a complex one, which we haven't tested and which can change fast with the wavelength. The mean index doesn't rise from 656 nm to 486, where it is 2.66 and 2.14, so it has no Abbe number.", "The mean indices, the absorption, its onsets and the efficiency are from n and k averaged over the three principal polarisations, whose permittivities are the eigenvalues of the complex tensor. The electronic permittivity is the mean of those eigenvalues in the static limit, and so needn't be the mean index squared. At 589 nm the three polarisations have indices of 1.08, 2.14 and 2.37, and coefficients 4πk/λ of 18, 4.8 and 9.3 per μm. The onsets that are given for single polarisations are for linear ones, which needn't be these. Where the polarisations differ much, a real film or powder can be far from their mean, depending on its grains' size and orientation.", "Sunlight (AM1.5G) offers 23.6 mA/cm² above the band gap of 1.66 eV, of which a film 500 nm thick on a mirror, with no reflection at its front, absorbs 21.3. With only the radiative loss of a perfect absorber with that gap, a film's efficiency would be 26.7%. That is as uncertain as the absorption near the edge.", "The shift exceeds the gap that it corrects, so the strength of the absorption near the edge is uncertain. Where that absorption is strong, the index is uncertain too, even at long wavelengths. In a magnet one shift for all transitions is crude, and those within an ion's own shell, which colour many such crystals, are missing.", "The remaining notes are on the crystal's structure and ground state.", "The magnetic order is undecided, since the lowest states are too close to rank with confidence."]}, "run_times": {"this_property": ["HSE06 single point with band energies (29 atoms, 24 k-points, bands at 4 k-points, spin-polarised): 1.8 min on 16 vCPUs (AMD EPYC).", "r²SCAN+U single point with independent-particle optics, 2 runs (29 atoms, 120 k-points, spin-polarised): 94 s (1 k-point for the optics, 53 empty bands) and 39 min (96 empty bands) on 16 vCPUs (AMD EPYC).", "Together these used 11 vCPU-hours."]}}